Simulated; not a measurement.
{"formula": "Ca2BN2F", "space_group": "Pnma", "property": "dielectric response", "method": {"name": "r²SCAN perturbation theory, at 0 K", "program": "dft", "known_error": "In our tests against measurements, in r²SCAN, electronic permittivities of main-group and closed-shell compounds were typically 4% too high (65 crystals), and static ones under 20 were 4% off (85, mostly measured at room temperature)."}, "notes": ["The indices and the reflectance, at normal incidence, hold well below the gap and above the vibrations, and the polarisability is by Clausius and Mossotti's relation. A single permittivity is a mean over directions, and the single index and the reflectance follow from the mean electronic permittivity. The principal indices are listed lowest first, and the birefringence is their spread.", "Tensors have x along a and y in the plane of a and b, and a Born tensor is that of the atom at its site's listed position, with a row for each direction of the field. An element's sites are numbered in the structure's order.", "The listed frequencies are harmonic, at Γ and transverse, with each degenerate set given once. Stability away from Γ wasn't calculated.", "The remaining notes are on the crystal's structure and ground state.", "The gap in r²SCAN is typically 20 to 30% too narrow, by our tests."], "values": {"static_permittivity": 9.8, "electronic_permittivity": 3.47, "ionic_permittivity": 6.34, "refractive_index": 1.86, "principal_refractive_indices": [1.791, 1.834, 1.956], "birefringence": 0.164, "reflectance_below_the_gap": 0.091, "electronic_polarisability_Å3_per_formula_unit": 8.94, "static_permittivity_tensor": [[9.23, 0, 0], [0, 9.25, 0], [0, 0, 10.9]], "electronic_permittivity_tensor": [[3.36, 0, 0], [0, 3.21, 0], [0, 0, 3.82]], "born_charges_e": [{"site": "Ca1", "mean": 2.47, "tensor": [[2.6, 0, 0.08], [0, 2.44, 0], [0, 0, 2.37]]}, {"site": "Ca2", "mean": 2.35, "tensor": [[2.11, 0, -0.11], [0, 2.36, 0], [0.06, 0, 2.57]]}, {"site": "B", "mean": 0.88, "tensor": [[0.84, 0, -1.52], [0, -0.18, 0], [-1.56, 0, 1.99]]}, {"site": "N1", "mean": -2.21, "tensor": [[-2.11, 0, 0.6], [0, -1.68, 0], [0.74, 0, -2.84]]}, {"site": "N2", "mean": -2.17, "tensor": [[-2.02, 0, 0.78], [0, -1.66, 0], [0.77, 0, -2.81]]}, {"site": "F", "mean": -1.33, "tensor": [[-1.43, 0, -0.15], [0, -1.28, 0], [-0.07, 0, -1.28]]}], "infrared_active_frequencies_cm-1": [115, 124, 155, 167, 171, 210, 224, 225, 237, 241, 259, 269, 273, 284, 304, 312, 354, 355, 417, 418, 607, 628, 629, 1088, 1090, 1758, 1775], "permittivity_that_each_adds": [0.0, 0.0, 0.0, 0.11, 0.21, 0.0, 0.33, 0.36, 0.42, 0.32, 1.18, 0.8, 1.34, 0.24, 0.08, 0.46, 0.24, 0.03, 0.01, 0.0, 0.04, 0.02, 0.01, 0.0, 0.0, 0.09, 0.04], "other_optical_frequencies_cm-1": [60, 99, 107, 122, 127, 135, 146, 155, 158, 167, 218, 221, 231, 232, 233, 235, 252, 257, 259, 267, 269, 279, 282, 286, 290, 304, 304, 307, 315, 317, 355, 395, 403, 607, 607, 608, 624, 640, 1087, 1091, 1744, 1827], "highest_polar_longitudinal_frequency_cm-1": 1821}, "structure": {"cell": {"a": 9.151, "b": 3.649, "c": 9.948}, "sites": [["Ca", "4c", 0.0255, 0.25, 0.1568], ["Ca", "4c", 0.1755, 0.25, 0.5261], ["B", "4c", 0.2355, 0.25, 0.8246], ["N", "4c", 0.1533, 0.25, 0.9368], ["N", "4c", 0.3215, 0.25, 0.7178], ["F", "4c", 0.4593, 0.25, 0.105]], "relaxed_in": "r²SCAN", "starting_structure": "a calculated one from the Materials Project"}, "ground_state": {"method": "r²SCAN", "program": "dft", "energy_above_hull_meV_per_atom": 0, "magnetic_order": "none"}, "notes_on_the_results": {"notes": ["Of the 6.34 that the ions add to the mean permittivity, 1.34 comes from the vibration at 273 cm⁻¹ (kinetic energy 40% Ca, 39% F and 17% N), 1.18 from that at 259 cm⁻¹ (58% F and 35% Ca) and 0.80 from that at 269 cm⁻¹ (39% Ca, 32% F and 20% N). The lowest vibration that adds 0.1 or more is at 167 cm⁻¹ (81% Ca and 12% N), and adds 0.11. The polar vibrations' mean frequency, weighted by what each adds and taken over inverse squares, is 257 cm⁻¹.", "The lowest optical vibration's kinetic energy is 59% Ca and 35% N, and the highest one's 69% B and 31% N.", "The structure's symmetry forbids piezoelectricity."]}, "run_times": {"this_property": ["r²SCAN DFPT Γ-point phonons, permittivity and Born charges with their ground state (24 atoms, 32 k-points, 32-point k-mesh for the density and further k-points of its own for the field's response): 36 s on 16 vCPUs (AMD EPYC)."]}}